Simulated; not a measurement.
{"formula": "GdCu3Mn4O12", "space_group": "Im-3", "property": "Bader charges", "method": {"name": "r²SCAN+U (U = 3 eV on Cu and 1.7 eV on Mn), with Bader's analysis of the density", "program": "our DFT code", "known_error": "In our tests on over 100 crystals, our DFT code's and VASP's mean charges of an element differed by 0.01 e in the median, and by about 0.3 e at most, in perchlorates, where our DFT code's match a calculation with all the electrons."}, "notes": ["A Bader charge is not an oxidation state: in a salt it's usually smaller, and in an alloy it also counts how the atoms share the space.", "Our own script averages the atoms' charges, and gives any maximum of the density on a bond between two like atoms of a non-metal or metalloid to those atoms.", "Electrons between the atoms, as in an electride, count as an atom's unless the density has a maximum there.", "The remaining notes are on the crystal's structure and ground state.", "r²SCAN+U can choose the wrong magnetic order, or give one to a crystal that really has none."], "caution": "The crystal's structure or ground state is in some doubt; see the notes after the results.", "values": {"mean_charges_e": {"Gd": 2.17, "Cu": 1.22, "Mn": 1.97, "O": -1.14}, "mean_basin_volumes_Å3": {"Gd": 12.8, "Cu": 9.4, "Mn": 6.7, "O": 10.4}}, "structure": {"cell": {"a": 7.273}, "sites": [["Gd", "2a", 0, 0, 0], ["Cu", "6b", 0, 0.5, 0.5], ["Mn", "8c", 0.25, 0.25, 0.25], ["O", "24g", 0, 0.1793, 0.2986]], "relaxed_in": "r²SCAN+U (U = 3 eV on Cu and 1.7 eV on Mn)", "starting_structure": "a calculated one from the Materials Project"}, "ground_state": {"method": "r²SCAN+U", "program": "our DFT code", "energy_above_hull_meV_per_atom": 0, "magnetic_order": "ferrimagnetic", "kind_of_order_is_decided_in_this_method": false}, "notes_on_the_results": {"notes": ["The remaining notes are on the crystal's structure and ground state.", "The magnetic order is undecided, since the lowest states are too close to rank with confidence.", "The Mn ions lie on a symmetry axis and, by a rough count from the net moment, may have their d level partly filled, and no run started from a Jahn–Teller distortion that alternates from ion to ion. So r²SCAN+U could have missed a gap that needs such a distortion, or an order of the orbitals or charges.", "The ground state's Fermi level lies about 0.6 eV above a gap of about 0.4 eV, with 1 electron between them for every 20 atoms.", "The crystal comes out as a metal with its U, which suits insulators: a U favours moments, and an order of charges or orbitals that would open a gap can be missed."]}, "run_times": {"this_property": ["Our DFT code, r²SCAN+U single point with Bader charges (20 atoms, 8×8×8 k-mesh, spin-polarised): 68 s on 16 vCPUs (AMD EPYC)."]}}